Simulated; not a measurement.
{"formula": "Ti2CrRu", "space_group": "P4/mmm", "property": "magnetic ground state among collinear orders", "method": {"name": "r²SCAN", "program": "dft", "known_error": "On metals of V to Ni other than oxides and halides in our tests, it told rightly whether a magnet has a net moment or is an antiferromagnet in 82 of 96, made strong magnets' net moments 14% too large on average, and gave moments to 13 of 22 that have no magnetic order. Its competing phases and elements may have used any of our builds. Put on one zero, their energies agreed within 0.13 meV per atom in nine of ten, but about one magnetic run in fifty ended in another state."}, "notes": ["The moments are spins alone, and a site's is that within a sphere whose radius is about 0.4 of its atom's shortest bond.", "Moments that are too large can reverse the polarisation's sign, as they do in iron.", "r²SCAN puts the magnetic metals Cr, Fe and Co too low in energy beside many of their compounds, so one that has been made can seem unstable, most of all where that element is among its competing phases.", "In our tests r²SCAN made most magnetic metals' net moments too large, a few by over half. A weak moment can be several times too large, and even a large one may not be real."], "caution": "Some of these results are doubtful; see the notes after them.", "structure": {"cell": {"a": 3.058, "c": 6.197}, "sites": [["Ti", "2g", 0, 0, 0.2531], ["Cr", "1c", 0.5, 0.5, 0], ["Ru", "1d", 0.5, 0.5, 0.5]], "relaxed_in": "r²SCAN", "starting_structure": "a calculated one from the Alexandria database"}, "values": {"magnetic_order": "ferromagnetic", "kind_of_order_is_decided_in_this_method": false, "net_moment_μB_per_formula_unit": 1.6, "magnetisation_T": 0.32, "site_moments_μB": {"Ti": -0.28, "Cr": 2.05, "Ru": 0.13}, "spin_polarisation_at_fermi_level_percent": -74, "list_of_orders": [{"order": "parallel spins", "energy_meV_per_magnetic_atom": 0}, {"order": "spins opposed in none of the Cr–Cr pairs at 3.06 Å, none at 4.32 Å and all at 6.20 Å", "energy_meV_per_magnetic_atom": 3.7}, {"order": "spins opposed in 1/4 of the Cr–Cr pairs at 3.06 Å, half at 4.32 Å and none at 6.20 Å", "energy_meV_per_magnetic_atom": 16.6}, {"order": "spins opposed in half of the Cr–Cr pairs at 3.06 Å, half at 4.32 Å and none at 6.20 Å", "energy_meV_per_magnetic_atom": 32}, {"order": "spins opposed in all of the Cr–Cr pairs at 3.06 Å, none at 4.32 Å and none at 6.20 Å", "energy_meV_per_magnetic_atom": 128}]}, "ground_state": {"method": "r²SCAN", "program": "dft", "energy_above_hull_meV_per_atom": 49}, "notes_on_the_results": {"notes": ["By their coarse meshes of k-points, the list's energies can be several meV off.", "The polarisation is averaged over about 0.1 eV, and is negative since it favours the minority spin.", "The magnetic order is undecided, since the lowest states are too close to rank with confidence. One of them has opposed spins and no net moment, and the values are for another. The opposed moments on Ti are too small to count in the order's name, and over 0.5 μB they would make it ferrimagnetic.", "This is the lowest state found from 13 collinear starts. The list's distances and energies, per Cr, are from rougher runs with fewer k-points, on the structure relaxed from parallel spins. With the two compared states relaxed and with the full k-points, the best other state (spins opposed in 1/4 of the pairs at 3.06 Å, half at 4.32 Å and none at 6.20 Å) lies 0.2 meV per Cr higher. The list leaves out further states, from +89 up."]}}